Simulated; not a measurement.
{"series": "Hf(N(CH3)2)4* → Hf(CH3NCH2)(N(CH3)2)3* + H*, on the clean faces of conductors", "what_changes": "the face", "about": "These values are gathered from the members' own records, and the series may have further members that aren't given here. A pair of members is compared in the methods that have both. The methods disagree on it if two put it in opposite orders, each by more than any stated margin, and it's otherwise too close to tell if one is within that margin. Signs are counted likewise. A percentage is null where the mean size is within the margin. Agreement between methods doesn't show that they're right.", "quantities": [{"quantity": "the reaction's energy, in eV", "methods_and_checks": ["Plane-wave PAW DFT. rev-vdW-DF2 made the structures and vibrations, from starts that learned potentials proposed, and r²SCAN+rVV10, optB88-vdW and RPBE are single points on those structures. optB88-vdW is close kin to rev-vdW-DF2, so their agreement shows little, and RPBE has no dispersion, so it binds large fragments too weakly. A star marks what is adsorbed. Each fragment is alone in its cell on a clean face, where a film that grows is crowded and rough. Energies are electronic, with no zero-point energy unless they say so. Against 9 binding energies of H, O and small molecules on Ru, Rh and Ir, derived from measurements, the mean absolute error was 0.33 eV (29% of the mean size) in rev-vdW-DF2, 0.49 (43%) in r²SCAN+rVV10, 0.33 (29%) in optB88-vdW and 0.29 (25%) in RPBE. In rev-vdW-DF2, all of them were too strong. RPBE's error is mostly that of NH₃ and two alkanes, which it binds too weakly or not at all. In rev-vdW-DF2, 7 differences between them of over 0.2 eV (0.61 on average) were 25% off, and 100% had the right sign. So rev-vdW-DF2 missed our pass mark (0.2 eV and 25%, with differences under 50% off and 85% right in sign). Trends between faces are barely tested. No measured case had a halogen, a precursor or a large ligand, or was on Mo or a compound. In all 26 whole reactions that were checked against tabulated enthalpies (of metal halides, carbonyls and RuO₄), all four methods put the way from the gaseous precursor to the film too far uphill, by a mean 1.6 to 1.9 eV a molecule (47% to 57% of the mean size). Their spread doesn't show this error, and how it's shared among the steps is unknown."], "members": [{"member": "HfN(100)", "rev-vdW-DF2": -0.67, "r²SCAN+rVV10": -1.0, "optB88-vdW": -0.76, "RPBE": -0.7}, {"member": "HfSi(210)", "rev-vdW-DF2": -0.2, "r²SCAN+rVV10": -0.17, "optB88-vdW": -0.14, "RPBE": -0.02}], "agreement": {"margin": 0.05, "all methods but RPBE": {"on_each_member's_sign": {"agree": 2, "disagree": 0}, "on_each_pair's_order": {"agree": 1, "disagree": 0}}, "all methods": {"on_each_member's_sign": {"agree": 1, "disagree": 0, "too_close_to_tell": 1}, "on_each_pair's_order": {"agree": 1, "disagree": 0}}, "r²SCAN+rVV10 against rev-vdW-DF2": {"on_each_member's_sign": {"agree": 2, "disagree": 0}, "on_each_pair's_order": {"agree": 1, "disagree": 0}, "mean_difference": -0.15, "mean_absolute_difference_as_percent_of_the_mean_size": 41.4, "mean_absolute_difference_in_changes_between_members_as_percent_of_their_mean_size": 76.6}, "optB88-vdW against rev-vdW-DF2": {"on_each_member's_sign": {"agree": 2, "disagree": 0}, "on_each_pair's_order": {"agree": 1, "disagree": 0}, "mean_difference": -0.015, "mean_absolute_difference_as_percent_of_the_mean_size": 17.2, "mean_absolute_difference_in_changes_between_members_as_percent_of_their_mean_size": 31.9}, "RPBE against rev-vdW-DF2": {"on_each_member's_sign": {"agree": 1, "disagree": 0, "too_close_to_tell": 1}, "on_each_pair's_order": {"agree": 1, "disagree": 0}, "mean_difference": 0.075, "mean_absolute_difference_as_percent_of_the_mean_size": 24.1, "mean_absolute_difference_in_changes_between_members_as_percent_of_their_mean_size": 44.7}}}, {"quantity": "the barrier, as the rise from the reactants to the highest of them, the top and the products, in eV", "methods_and_checks": ["Plane-wave PAW DFT. rev-vdW-DF2 made the structures and vibrations, from starts that learned potentials proposed, and r²SCAN+rVV10, optB88-vdW and RPBE are single points on those structures. optB88-vdW is close kin to rev-vdW-DF2, so their agreement shows little, and RPBE has no dispersion, so it binds large fragments too weakly. A star marks what is adsorbed. Each fragment is alone in its cell on a clean face, where a film that grows is crowded and rough. Energies are electronic, with no zero-point energy unless they say so. Against 15 barriers of small molecules on Ru, Rh, Ir and NiAl, derived from measurements (three are those of functionals that match molecular beams, one of them RPBE), the mean absolute error was 0.41 eV (46% of the mean size) in rev-vdW-DF2, 0.50 (55%) in r²SCAN+rVV10, 0.35 (39%) in optB88-vdW and 0.16 (18%) in RPBE. On average rev-vdW-DF2 put the 7 from the gas 0.56 eV (77%) too low, the 5 splittings on the surface 0.29 eV (31%) too low and the 3 recombinations 0.28 eV (22%) too high. In rev-vdW-DF2, 29 differences between them of over 0.2 eV (0.87 on average) were 58% off, and 86% had the right sign. So rev-vdW-DF2 missed our pass mark (0.2 eV and 25%, with differences under 50% off and 85% right in sign). RPBE met it. Trends between faces are barely tested. No measured case had a halogen, a precursor or a large ligand, or was on Mo or a silicide. In all 26 whole reactions that were checked against tabulated enthalpies (of metal halides, carbonyls and RuO₄), all four methods put the way from the gaseous precursor to the film too far uphill, by a mean 1.6 to 1.9 eV a molecule (47% to 57% of the mean size). Their spread doesn't show this error, and how it's shared among the steps is unknown."], "members": [{"member": "HfN(100)", "rev-vdW-DF2": 0.41, "r²SCAN+rVV10": 0.29, "optB88-vdW": 0.42, "RPBE": 0.45}, {"member": "HfSi(210)", "rev-vdW-DF2": 0.86, "r²SCAN+rVV10": 0.94, "optB88-vdW": 0.92, "RPBE": 0.94}], "agreement": {"margin": 0.05, "all methods but RPBE": {"on_each_member's_sign": {"agree": 2, "disagree": 0}, "on_each_pair's_order": {"agree": 1, "disagree": 0}}, "all methods": {"on_each_member's_sign": {"agree": 2, "disagree": 0}, "on_each_pair's_order": {"agree": 1, "disagree": 0}}, "r²SCAN+rVV10 against rev-vdW-DF2": {"on_each_member's_sign": {"agree": 2, "disagree": 0}, "on_each_pair's_order": {"agree": 1, "disagree": 0}, "mean_difference": -0.02, "mean_absolute_difference_as_percent_of_the_mean_size": 15.7, "mean_absolute_difference_in_changes_between_members_as_percent_of_their_mean_size": 44.4}, "optB88-vdW against rev-vdW-DF2": {"on_each_member's_sign": {"agree": 2, "disagree": 0}, "on_each_pair's_order": {"agree": 1, "disagree": 0}, "mean_difference": 0.035, "mean_absolute_difference_as_percent_of_the_mean_size": 5.5, "mean_absolute_difference_in_changes_between_members_as_percent_of_their_mean_size": 11.1}, "RPBE against rev-vdW-DF2": {"on_each_member's_sign": {"agree": 2, "disagree": 0}, "on_each_pair's_order": {"agree": 1, "disagree": 0}, "mean_difference": 0.06, "mean_absolute_difference_as_percent_of_the_mean_size": 9.4, "mean_absolute_difference_in_changes_between_members_as_percent_of_their_mean_size": 8.9}}}]}